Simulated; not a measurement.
{"formula": "Na3Sc2RhO6", "space_group": "C2/m", "property": "spin–orbit splittings at the band edges", "method": {"name": "r²SCAN with spin–orbit coupling", "program": "dft", "known_error": "In our tests on 11 semiconductors with no atom heavier than tellurium, r²SCAN's split-off energies were typically 5% under the measured ones (in Carrier and Wei, arXiv:cond-mat/0403409), while its gaps are usually too narrow, and its spin splittings have had only one test against measurement (Sakano et al., arXiv:1205.3005)."}, "notes": ["The bands, and so the gap, were made self-consistent with spin–orbit coupling, with no atom moved.", "The crystal has an inversion, which with time reversal keeps every level twofold, so no band's spins are split.", "Coordinates of k are in the reciprocal axes of the conventional cell.", "The remaining notes are on the crystal's structure and ground state.", "In our tests on compounds of Rh, Ir, Pd, Pt or Au with oxygen or a halogen, the gap in r²SCAN was typically 30 to 50% narrower than HSE06's, which may itself be too wide."], "values": {"r²SCAN_gap_without_the_coupling_eV": 2.42, "r²SCAN_gap_with_the_coupling_eV": 2.4, "valence_top_at": "zone-boundary point k = (0, 1, 0)", "conduction_bottom_at": "near k = (0.23, 0.98, 0.29)", "valence_spin_splitting_meV": 0, "valence_spin_splitting_coefficient_α_eV_Å": 0, "conduction_spin_splitting_meV": 0, "conduction_spin_splitting_coefficient_α_eV_Å": 0}, "structure": {"cell": {"a": 5.372, "b": 9.297, "c": 5.687, "beta": 108.25}, "sites": [["Na", "2a", 0, 0, 0], ["Na", "4g", 0, 0.3378, 0], ["Sc", "4h", 0, 0.1669, 0.5], ["Rh", "2d", 0, 0.5, 0.5], ["O", "4i", 0.237, 0, 0.7079], ["O", "8j", 0.2355, 0.3341, 0.7092]], "relaxed_in": "r²SCAN", "starting_structure": "a calculated one from the Alexandria database"}, "ground_state": {"method": "r²SCAN", "program": "dft", "energy_above_hull_meV_per_atom": 8, "magnetic_order": "none"}, "notes_on_the_results": {"notes": ["Without the coupling, neither edge is a threefold level that lies clear of the other bands, so no split-off energy is given."]}, "run_times": {"this_property": ["r²SCAN+SOC single point with band energies (12 atoms, 84 k-points, with a search for the band edges over many further k-points): 9 s on 16 vCPUs (AMD EPYC)."]}}